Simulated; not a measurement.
{"formula": "ZrCuSi2", "space_group": "P4/nmm", "property": "electron–phonon coupling and superconductivity", "method": {"name": "Harmonic phonons and their coupling to the electrons by linear response in r²SCAN, without spin–orbit coupling, and then the isotropic Eliashberg equations, with an assumed μ* of 0.13, the conventional value (arXiv:cond-mat/9604124), which we take at the phonons' root mean square energy", "program": "dft", "known_error": "In our tests on 39 superconductors it gave 0.3 to 5.5 times the measured transition temperature, and typically 1.3 times, on 20 its λ was typically 1.5 times the value inferred from experiment, and a few metals that hardly superconduct, or don't, got transitions of up to 12 K."}, "notes": ["The mesh of phonons stands for a supercell 11 Å wide. The electrons' smearing of 0.4 eV, with which the phonons were calculated, can hide a weak charge-density wave. For the sums over the Fermi surface, the phonons and their coupling were interpolated onto a much denser mesh.", "With an eighth of the points on the mesh for the Fermi surface, λ comes out within 1%, and the transition within 0.1 K. The full mesh's density of states is within 3% of the converged one. The phonons' own mesh wasn't refined. At q = (0.5, 0, 0), q = (0.5, 0, 0.5), q = (0.5, 0.5, 0) and q = (0.5, 0.5, 0.5) in the reciprocal axes of the cell that is given, where a distortion would double the primitive cell, the phonons are merely interpolated, so an instability there could be missed.", "A transition temperature of zero means that none was found down to 0.1 K.", "Our own script gets the gap at 0 K, which is Δ and not 2Δ, from the isotropic transition by Mitrović's fit, the coherence length from that gap, and the penetration depth from λ and the plasma energy, as means over directions for a crystal without defects."], "caution": "Some of these results are doubtful; see the notes after them.", "values": {"electron_phonon_coupling_lambda": 0.38, "lambda_by_the_element_that_moves": {"Zr": 0.11, "Cu": 0.08, "Si": 0.19}, "three_lowest_branches_share_of_lambda_percent": 12, "most_strongly_coupled_share_of_the_zone_that_gives_half_of_lambda_percent": 42, "superconducting_temperature_K": 0.3, "superconducting_temperature_at_other_mu_star_K": {"0.10": 0.81, "0.16": 0}, "superconducting_temperature_anisotropic_K": 0.34, "superconducting_temperature_by_mcmillans_formula_K": 0.35, "superconducting_temperature_by_allen_and_dynes_formula_K": 0.35, "superconducting_gap_meV": 0.046, "london_penetration_depth_nm": 54, "coherence_length_nm": 1800, "sommerfeld_coefficient_with_phonon_enhancement_mJ_per_K2_per_mol_of_formula_units": 4.6, "states_of_both_spins_at_fermi_level_per_eV_per_atom": 0.35, "plasma_energy_eV": 4.3, "root_mean_square_fermi_speed_1e6_m_per_s": 0.56, "coupling_weighted_logarithmic_mean_phonon_energy_meV": 26, "coupling_weighted_root_mean_square_phonon_energy_meV": 29, "lambda_times_mean_square_phonon_energy_meV2": 330, "phonon_energy_below_which_half_of_lambda_lies_meV": 25, "highest_phonon_energy_meV": 47}, "structure": {"origin_choice": 2, "cell": {"a": 3.686, "c": 9.111}, "sites": [["Zr", "2c", 0.25, 0.25, 0.2652], ["Cu", "2a", 0.75, 0.25, 0], ["Si", "2b", 0.75, 0.25, 0.5], ["Si", "2c", 0.25, 0.25, 0.8342]], "relaxed_in": "r²SCAN", "starting_structure": "a calculated one from the Materials Project"}, "ground_state": {"method": "r²SCAN", "program": "dft", "energy_above_hull_meV_per_atom": 23, "magnetic_order": "none"}, "notes_on_the_results": {"notes": ["The anisotropic transition temperature is from equations that let the gap vary over the Fermi surface, and follow the density of states away from the Fermi level. At a quarter of that temperature, the middle 90% of the states at the Fermi level have gaps of 0.038 to 0.065 meV, a spread of 54% of their mean. With a transition under 1 K, that spread is unsure, and isn't among the values."]}, "run_times": {"this_property": ["r²SCAN single point (8 atoms, 72 k-points): 7 s on 4 vCPUs (Intel Xeon Platinum 8259CL).", "r²SCAN single point (8 atoms, 726 k-points): 6 s on 16 vCPUs (Intel Xeon).", "r²SCAN relaxation (8 atoms, 294 k-points, 2 steps): 7 s on 4 vCPUs (Intel Xeon 6975P-C).", "r²SCAN DFPT electron–phonon coupling with its ground state, Boltzmann resistivity and Eliashberg equations (8 atoms, 486 k-points, 18-point q-mesh, 9,216-point fine k- and q-mesh): 15 min on 60 vCPUs (Intel Xeon).", "Together these used 15 vCPU-hours."]}}